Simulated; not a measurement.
{"formula": "Tl2TeBr", "space_group": "Cmcm", "property": "relaxed structure and formation energy", "method": {"name": "r²SCAN+rVV10", "program": "our DFT code"}, "notes": ["A learned potential took the relaxation's first steps, and DFT finished it. No distortion of lower symmetry was looked for, except any that an order of spins or orbitals brings, so the crystal may be unstable against one.", "The values with spin–orbit coupling rest on a further run, with no atom moved. All the others leave it out. In our tests on six compounds, our DFT code and VASP differed by 0.01 eV per atom on average in the coupling's effect on the formation energy.", "The hull is built from a list of measured and predicted phases of these elements, in the same method. Most of those were relaxed by a learned potential and then loosely by DFT, which in a few left the potential's cell as it was.", "Without spin–orbit coupling, which lowers free atoms of Tl, Pb, Bi and Po, the cohesive energy is too high.", "The states at the Fermi level are averaged over about 0.1 eV.", "The formation energy is relative to hcp Tl, trigonal Te and solid Br₂.", "Our list of phases has no other structure of this formula, so none was compared."], "values": {"formation_energy_eV_per_atom": -0.562, "energy_above_hull_meV_per_atom": 53, "cohesive_energy_eV_per_atom": 2.74, "band_gap_eV": 0.0, "states_at_fermi_level_per_eV_per_atom": 0.08, "unenhanced_sommerfeld_coefficient_mJ_per_K2_per_mol_of_atoms": 0.19, "density_g_per_cm3": 7.78, "volume_Å3_per_atom": 32.9, "magnetic_order": "none", "formation_energy_with_spin_orbit_eV_per_atom": -0.494, "band_gap_with_spin_orbit_eV": 0.0, "states_at_fermi_level_with_spin_orbit_per_eV_per_atom": 0.08, "dimensions_of_bonding": 3, "is_polar": false, "nearest_neighbours_Å": {"Te–Te": 3.04, "Tl–Te": 3.22, "Tl–Br": 3.4}, "neighbours": {"Tl": "2 Te at 3.22 and 3.76 Å, 4 Br (2 at 3.40, 1 at 3.43 and 1 at 3.47 Å) and 3 Tl (1 at 3.64 and 2 at 3.72 Å) [2 more Te at 3.93 Å]", "Te": "2 Te at 3.04 Å and 4 Tl (2 at 3.22 and 2 at 3.76 Å)", "Br": "8 Tl (4 at 3.40, 2 at 3.43 and 2 at 3.47 Å)"}, "lowest_mixture_of_other_formulas": [{"formula": "TlBr", "space_group": "Pm-3m", "share_of_atoms": 0.5, "formation_energy_eV_per_atom": -0.954, "structure_is_from": "the Materials Project"}, {"formula": "TlTe", "space_group": "I4/mcm", "share_of_atoms": 0.5, "formation_energy_eV_per_atom": -0.276, "structure_is_from": "the Materials Project"}], "energy_above_that_mixture_meV_per_atom": 53}, "structure": {"cell": {"a": 8.628, "b": 10.637, "c": 5.735}, "sites": [["Tl", "8g", 0.2107, 0.1431, 0.25], ["Te", "4c", 0, 0.452, 0.25], ["Br", "4c", 0, 0.8694, 0.25]], "relaxed_in": "r²SCAN+rVV10", "before_relaxation": {"source": "a calculated one from the Alexandria database", "space_group": "P2_1/m", "cell": {"a": 6.985, "b": 5.804, "c": 7.101, "beta": 102.66}, "sites": [["Tl", "2e", 0.0658, 0.25, 0.3479], ["Tl", "2e", 0.6411, 0.25, 0.9186], ["Te", "2e", 0.5467, 0.25, 0.4513], ["Br", "2e", 0.1296, 0.25, 0.8693]]}}, "notes_on_the_results": {"notes": ["The crystal's relaxation began in space group P2_1/m with 8 atoms in the primitive cell, and ended within 0.03 Å of the higher symmetry of space group Cmcm.", "Through its 2 Te and 4 Br, Tl shares a face with 1 Tl, edges with 9 Tl, and corners with 12 Tl (Tl–Br/Te–Tl 111 to 176°).", "No moments survive from a start with parallel spins.", "It has no gap, as the valence and conduction bands overlap, by at least 0.41 eV.", "With spin–orbit coupling it has no gap, as the valence and conduction bands overlap by at least 0.38 eV. Without it there is none, as they overlap by at least 0.41 eV. The two overlaps come from different k-points, so a change in them needn't all be the coupling's."], "on_the_method": {"known_error": "On compounds with a large volume per atom in our tests, it missed measured formation enthalpies by 0.06 eV per atom and volumes by 1.7% on average. Its competing phases and elements may have used any of our builds. Put on one zero, their energies agreed within 0.13 meV per atom in nine of ten, but about one magnetic run in fifty ended in another state."}}, "run_times": {"relaxation_and_ground_state": ["The learned potential PET-MAD, first guess at the structure, which DFT may not use (8 atoms): 13 s on 4 vCPUs (AMD EPYC).", "Our DFT code, r²SCAN+rVV10 single point, 2 runs (8 atoms): 7 s (36 k-points, spin-polarised) and 7 s (120 k-points, light settings) on 4 vCPUs (AMD EPYC).", "Our DFT code, r²SCAN+rVV10 single point (8 atoms, 120 k-points, spin-polarised, light settings): 5 s on 16 vCPUs (AMD EPYC).", "Our DFT code, r²SCAN+rVV10 relaxation, 2 runs (8 atoms): 13 s (360 k-points, 6 steps) and 16 s (160 k-points, 8 steps) on 16 vCPUs.", "Our DFT code, r²SCAN+rVV10 single point with band energies, 3 runs (8 atoms, 168 k-points): from 4 s (bands at 16 k-points) to 7 s (bands at 232 k-points) on 16 vCPUs (AMD EPYC), summing to 16 s.", "Our DFT code, r²SCAN+rVV10 single point with density of states (8 atoms, 80 k-points, 640-point k-mesh for the density of states): 5 s on 16 vCPUs (AMD EPYC).", "Our DFT code, r²SCAN+rVV10+SOC single point with density of states (8 atoms, 80 k-points, 640-point k-mesh for the density of states): 18 s on 16 vCPUs (AMD EPYC).", "Our DFT code, r²SCAN+rVV10+SOC single point with band energies (8 atoms, 80 k-points, bands at 15 k-points): 7 s on 16 vCPUs (AMD EPYC).", "Together these used 23 vCPU-minutes."]}}